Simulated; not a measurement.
{"formula": "SiS2", "space_group": "P2_1/c", "property": "point defect", "of": {"defect": "Al on Si's site", "site": ["Si", "4e", 0.3653, 0.1295, 0.0009]}, "method": {"name": "DD-RSH-CAM supercell at one k-point, with the atoms held where r²SCAN left them after a search in PBEsol, and corrected for its size", "program": "VASP 6.6.1, with our DFT code for the band gap and the permittivities, and pydefect 0.10.1 for the correction", "known_error": "Four deep acceptors' levels were 0.4 to 1.2 eV deeper than measured."}, "notes": ["This Al has no valence electron left to give once the defect's charge is −1, so at +1 and +3 the further holes are on the host's atoms. Only the nearest neighbours are listed, so longer bonds may be left out.", "The remaining notes are on the crystal's structure and ground state.", "The gap in r²SCAN is typically 20 to 30% too narrow, by our tests."], "caution": "Some of these results are doubtful; see the notes after them.", "structure": {"cell": {"a": 7.39, "b": 7.52, "c": 15.081, "beta": 101.89}, "sites": [["Si", "4e", 0.0591, 0.1406, 0.3365], ["Si", "4e", 0.1966, 0.1294, 0.6645], ["Si", "4e", 0.3653, 0.1295, 0.0009], ["S", "4e", 0.0863, 0.611, 0.9036], ["S", "4e", 0.0894, 0.1276, 0.921], ["S", "4e", 0.2242, 0.6228, 0.2308], ["S", "4e", 0.2554, 0.1409, 0.2495], ["S", "4e", 0.4054, 0.1372, 0.5843], ["S", "4e", 0.4143, 0.6184, 0.5713]], "relaxed_in": "r²SCAN", "starting_structure": "a calculated one from the Materials Project"}, "values": {"host_band_gap_eV": 4.68, "stable_charges": null, "transition_levels": [{"charges": "+3/+1", "above_valence_band_eV": null, "below_conduction_band_eV": null}, {"charges": "+1/0", "above_valence_band_eV": 0.56, "below_conduction_band_eV": 4.13}, {"charges": "0/-1", "above_valence_band_eV": 1.16, "below_conduction_band_eV": 3.53}]}, "ground_state": {"method": "r²SCAN", "program": "our DFT code", "energy_above_hull_meV_per_atom": 18, "magnetic_order": "none"}, "notes_on_the_results": {"notes": ["Charges from +3 to −1 were calculated, in a supercell of 72 atoms whose images lie 10.5 Å apart. There, at one mean-value k-point, away from Γ, VASP relaxed 21 defect structures with PBEsol, and then, with r²SCAN, the best at each charge that the defect held. A relaxation stops, often at its first step in the second functional, once it is predicted to gain under 4 meV more in the first or 8 meV in the second, and that gain is counted. One that runs out of steps may have up to 50 meV left. The size correction (after Kumagai and Oba) uses a static permittivity of 5.5 to 6.4 by axis. Of three sites it is on the one that is lowest at a charge of −1, by 0.02 and 0.03 eV in PBEsol. Its other charges were started only there, and on another site its levels may differ.", "VASP then ran DD-RSH-CAM on five of the defect's structures and on the perfect cell, with the atoms held. Those are the states that were stable in r²SCAN or might become so, and the hybrid hasn't tested any other charge. The valence-band top is the perfect cell's highest level, moved by r²SCAN's step from its k-point to the true top, and the gap of 4.7 eV is DD-RSH-CAM's by our DFT code. DD-RSH-CAM's share of exact exchange falls from 100% at short range to 22% at long range, which is the inverse of the crystal's electronic permittivity, and is half way between at 0.4 Å.", "As the Fermi level rises through the gap, the defect's charge seems to go from +3 to +1, then 0, then −1. (+3/+1) isn't settled: at a charge of +2, no state was found that holds its electron, but with a calculated band mass of 0.95 free-electron masses that would be bound too tightly for a hydrogen-like model. Whatever that state's energy, the charges +3 and +1 cross 0.34 eV above the valence-band top and 4.35 eV below the conduction-band bottom. The charge of +1 may not be stable at all, since the state at a charge of +2 may lie lower. (+1/0) lies 0.56 eV above the valence-band top and 4.13 eV below the conduction-band bottom. (0/−1) lies 1.16 eV above the valence-band top and 3.53 eV below the conduction-band bottom.", "Counting from the valence-band top, the study from r²SCAN's energies, in HSE06's gap of 3.9 eV, has (0/−1) at 1.11 eV. That puts (0/−1) 2.76 eV below HSE06's conduction-band bottom. That study's energy at a charge of 0 isn't plain r²SCAN's, whose self-interaction tends to spread a carrier. The trapped hole's energy is taken from its orbital, as calculated in the same structure without that carrier.", "At a charge of −1, it has 4 S at 2.26 Å, where Si had 4 S at 2.14 Å. At a charge of 0, with one unpaired electron and 71% of the atoms' spin on one S, it has 4 S at 2.23 to 2.35 Å, where Si had 4 S at 2.14 Å. At a charge of +1, it has 4 S at 2.17 to 2.41 Å, where Si had 4 S at 2.14 Å, and lies 0.6 Å off the site, and one Si atom has moved 1.7 Å away from the defect's site, and two S have formed a bond of 2.12 Å. At a charge of +3, it has 4 S at 2.13 to 2.41 Å, where Si had 4 S at 2.14 Å, and lies 0.7 Å off the site, and one S atom has moved 2.0 Å off its site, and two S have formed a bond of 2.17 Å.", "At a charge of +3, DD-RSH-CAM leaves a force of 0.8 eV/Å, net of any in the perfect cell, on an atom, so that state might gain up to some tenths of an eV by relaxing. With self-interaction taken out, the study in r²SCAN traps a hole 1.11 eV from the valence-band top, at a charge of 0. Methods can differ by half an eV or more on such a carrier, even on one structure.", "No starting structure put a second hole into the first one's distortion, so a state with two may lie lower than any here, which would deepen its level or add one.", "In the study in r²SCAN, the last hole at a charge of +1 is bound hardly more deeply, if at all, than one that traps itself in the perfect crystal, which gains 0.19 eV with its self-interaction avoided. So it may belong or pass to the host, and that charge may not be stable.", "The remaining notes are on the crystal's structure and ground state.", "The crystal lies 18 meV per atom above another structure of this formula, one built by analogy with a form of GeS₂, in space group P2_1/c too, whose strongest bonds, judged by their lengths, form layers.", "Another structure of this formula, a measured one (COD 1010272) in space group Ibam, whose strongest bonds, judged by their lengths, form chains, lies 16 meV per atom below the crystal."]}, "run_times": {"this_property": ["Our DFT code, r²SCAN DFPT permittivity and Born charges with their ground state (36 atoms, 12 k-points, further k-points of its own for the field's response): 52 s on 16 vCPUs (AMD EPYC).", "Our DFT code, RPA@r²SCAN dielectric matrix at one q-point with its ground state (36 atoms, 2 k-points, 3,421 empty bands, 100 eV screening cutoff): 7.5 min on 16 vCPUs (Intel Xeon).", "Our DFT code, DD-RSH-CAM single point (36 atoms, 9 k-points): 88 s on 32 vCPUs (AMD EPYC).", "Our DFT code, DD-RSH-CAM's screened stand-in single point with band energies (36 atoms, 9 k-points, bands at 1 k-point): 2.0 min on 32 vCPUs (AMD EPYC).", "Our DFT code, r²SCAN single point (36 atoms, 12 k-points): 10 s on 4 vCPUs (AMD EPYC).", "Our DFT code, HSE06 single point with band energies (36 atoms, 9 k-points, bands at 1 k-point): 1.7 min on 32 vCPUs (AMD EPYC).", "Our DFT code, r²SCAN single point with band energies (36 atoms, 24 k-points, bands at 4 k-points): 14 s on 16 vCPUs (AMD EPYC).", "Our DFT code, r²SCAN DFPT Γ-point phonons, permittivity and Born charges with their ground state (36 atoms, 12 k-points, further k-points of its own for the field's response): 2.0 min on 16 vCPUs (AMD EPYC).", "pydefect, finite-size charge corrections, 35 runs: 2 to 3 s each on 4 vCPUs (AMD EPYC), summing to 88 s.", "Its runs, timed or not, include those on the perfect crystal, and the semilocal search for the defect's structures."]}}